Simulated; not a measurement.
{"formula": "Mg2GaCr3S8", "space_group": "R-3m", "property": "altermagnetism and spin splitting", "method": {"name": "r²SCAN", "program": "dft", "known_error": "Its classing of a given order agreed with a second analysis for all 137 antiferromagnets in our tests, so it is as sure as the calculated order and structure."}, "notes": ["The remaining notes are on the crystal's structure and ground state.", "r²SCAN can choose the wrong magnetic order, or give one to a crystal that really has none."], "caution": "The crystal's structure or ground state is in some doubt; see the notes after the results.", "structure": {"cell": {"a": 7.217, "c": 17.694}, "sites": [["Mg", "6c", 0, 0, 0.3756], ["Ga", "3a", 0, 0, 0], ["Cr", "9d", 0.5, 0, 0.5], ["S", "6c", 0, 0, 0.2378], ["S", "18h", 0.151, 0.849, 0.0887]], "relaxed_in": "r²SCAN", "starting_structure": "a calculated one from the Materials Project"}, "values": {"is_altermagnet": false, "largest_spin_moment_within_a_sphere_μB": 2.78}, "ground_state": {"method": "r²SCAN", "program": "dft", "energy_above_hull_meV_per_atom": 28, "magnetic_order": "antiferromagnetic"}, "notes_on_the_results": {"notes": ["In the calculated order, spins are parallel out to 3.61 Å, and opposed in half of the Cr–Cr pairs at 6.25 Å and in half at 7.22 Å. The real crystal's pattern can be another.", "It isn't an altermagnet, since a translation takes one spin's atoms to the other's, which makes the two spins' bands the same at every k-point. None of the orders that were searched is one.", "The remaining notes are on the crystal's structure and ground state.", "Without a U, the gap in r²SCAN of a compound with moments on an open d shell can be several times too narrow."]}}